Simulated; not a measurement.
{"material": "amorphous Al₂Mg₂O₅ on Ge", "family": "amorphous insulators on silicon, germanium and other cubic channels", "design": {"channel": "Ge", "host": "Mg", "guest": "Al", "share": 0.5, "nitrogen": 0}, "what": "one cell of amorphous Al₂Mg₂O₅", "formula": "Al28Mg28O70", "method": "Quenched from the melt with the learned potential PET-MAD, which also gave the vibrations, and relaxed with its cell in r²SCAN (our DFT code). The gap with vibrations is from one snapshot, so its difference from the gap at rest is noisy. A gap is at Γ. It passes over one filled level for every 20 anions, and up to as many empty ones that are spread over fewer than ten atoms. The optical permittivity is from r²SCAN in VASP.", "check_against_measurements": {"summary": "This method failed its check, against internal photoemission from one group on 12 channels and photoemission from seven groups on silicon. Between channels, a change in the insulator's conduction edge over the channel's valence edge was 0.68 eV off (root mean square), where 0.5 was allowed and predicting no change gives 0.70. A change of insulator was 0.69 eV off for electrons, against 0.64, and 0.87 for holes, against 0.92. Without silica, both were about twice as far off as predicting no change. Against internal photoemission, the conduction edges of insulators other than silica lay 0.5 eV too low on silicon, on average, and 0.5 eV too high on germanium. Barriers for holes were 0.7 eV too high on average, and Al₂O₃'s and HfO₂'s on silicon 0.9 to 2.3 eV too high. Nine of the alloy channels weren't compared, SiGe among them. The channel's gap, which the barrier for electrons subtracts, is unchecked, as are the density, the permittivity and the bonds.", "properties": {}}, "caveats": ["By our own rule, a cell is partly crystallised if its cations' strongest Bragg peak is over half a perfect crystal's. Glassy ones have 0.15 to 0.4 of it, and some lie between.", "The hybrid's gaps of these glasses can miss those of real films by about 2 eV either way. Silica's is 9.9 eV against a measured 8.9 (Afanas'ev and Stesmans, 2000)."], "quench_ps": 14.1, "partly_crystallised": false, "density_g_cm3": 2.693, "optical_permittivity_zz": 2.596, "gap_ev": {"r2scan": 4.004, "hse06": 5.072, "dielectric_dependent_pbe0": 7.139, "dielectric_dependent_pbe0_with_vibrations": 6.797}, "cations": {"Al": {"anions_around": 4.0, "median_bond_angstrom": 1.769}, "Mg": {"anions_around": 4.429, "median_bond_angstrom": 2.006}}, "largest_force_left_ev_angstrom": 0.056, "structure_from_learned_potential": {"lattice_angstrom": [[11.584, 0.0, 0.0], [0.0, 11.584, 0.0], [0.0, 0.0, 11.584]], "sites_fractional": [["Al", 0.108, 0.8273, 0.4106], ["Mg", 0.741, 0.2358, 0.2793], ["O", 0.8322, 0.1651, 0.5751], ["O", 0.7773, 0.5876, 0.8577], ["Mg", 0.5717, 0.4588, 0.6298], ["Al", 0.3331, 0.427, 0.5012], ["O", 0.5761, 0.5402, 0.3398], ["Al", 0.708, 0.8975, 0.9218], ["Mg", 0.6074, 0.6419, 0.7817], ["O", 0.4411, 0.6119, 0.8659], ["O", 0.8338, 0.7455, 0.6845], ["O", 0.1011, 0.9201, 0.0287], ["Mg", 0.959, 0.8038, 0.0307], ["O", 0.3618, 0.0987, 0.5706], ["Al", 0.5954, 0.1372, 0.0561], ["O", 0.4042, 0.3743, 0.6313], ["Al", 0.8891, 0.2921, 0.6384], ["O", 0.9656, 0.2077, 0.7336], ["Al", 0.252, 0.9456, 0.9741], ["Mg", 0.0257, 0.9591, 0.8649], ["O", 0.4655, 0.4698, 0.084], ["O", 0.7866, 0.9119, 0.2597], ["Mg", 0.7385, 0.6209, 0.0324], ["O", 0.5983, 0.3207, 0.2455], ["O", 0.0968, 0.2949, 0.3195], ["O", 0.9696, 0.7558, 0.189], ["O", 0.3662, 0.3506, 0.8853], ["Mg", 0.2885, 0.076, 0.7485], ["Al", 0.6781, 0.0197, 0.2676], ["Mg", 0.4913, 0.739, 0.9708], ["O", 0.9339, 0.5539, 0.0546], ["Mg", 0.6552, 0.7933, 0.5654], ["O", 0.5825, 0.7003, 0.1024], ["O", 0.3516, 0.5729, 0.4736], ["O", 0.7033, 0.4616, 0.0622], ["Al", 0.0936, 0.2963, 0.4762], ["Al", 0.7542, 0.4351, 0.8092], ["O", 0.3674, 0.847, 0.9461], ["O", 0.6206, 0.3645, 0.4988], ["Al", 0.3937, 0.0395, 0.2114], ["O", 0.9862, 0.9476, 0.6848], ["O", 0.5693, 0.2761, 0.9992], ["Al", 0.8985, 0.6705, 0.8087], ["Mg", 0.8497, 0.155, 0.8527], ["Al", 0.9251, 0.8595, 0.2916], ["O", 0.0028, 0.5115, 0.2886], ["O", 0.2195, 0.2282, 0.7413], ["Al", 0.3, 0.642, 0.3441], ["O", 0.2271, 0.4821, 0.7523], ["Al", 0.3054, 0.3489, 0.7496], ["O", 0.7936, 0.405, 0.6657], ["Mg", 0.7056, 0.7883, 0.177], ["O", 0.7815, 0.6378, 0.2217], ["O", 0.2342, 0.5404, 0.9907], ["O", 0.2237, 0.6957, 0.764], ["O", 0.5284, 0.9746, 0.2631], ["Mg", 0.3653, 0.2273, 0.003], ["O", 0.6457, 0.7519, 0.3934], ["Al", 0.4752, 0.002, 0.6065], ["O", 0.9235, 0.2888, 0.1454], ["Al", 0.2092, 0.2265, 0.2366], ["O", 0.0656, 0.3346, 0.9714], ["O", 0.9915, 0.1174, 0.941], ["O", 0.9553, 0.8061, 0.4297], ["Al", 0.8433, 0.9004, 0.7004], ["Al", 0.9631, 0.363, 0.2748], ["O", 0.185, 0.4151, 0.4981], ["Mg", 0.5108, 0.8539, 0.37], ["Al", 0.1237, 0.5869, 0.7077], ["O", 0.6066, 0.4612, 0.7912], ["O", 0.3141, 0.5511, 0.2266], ["Mg", 0.8532, 0.3949, 0.0323], ["O", 0.4193, 0.7288, 0.3231], ["O", 0.1084, 0.153, 0.5099], ["O", 0.9692, 0.362, 0.5306], ["O", 0.1919, 0.9348, 0.8064], ["O", 0.2767, 0.3157, 0.1332], ["O", 0.0109, 0.5644, 0.8065], ["O", 0.4123, 0.3385, 0.4074], ["O", 0.5064, 0.8763, 0.5319], ["O", 0.0692, 0.931, 0.291], ["O", 0.2926, 0.114, 0.3062], ["Mg", 0.467, 0.9843, 0.8999], ["Al", 0.7106, 0.6198, 0.3546], ["O", 0.6164, 0.0157, 0.965], ["Mg", 0.0866, 0.2397, 0.8363], ["Mg", 0.0688, 0.5014, 0.9594], ["Mg", 0.0877, 0.5496, 0.4377], ["O", 0.0608, 0.643, 0.5839], ["O", 0.7046, 0.1205, 0.158], ["O", 0.7033, 0.1034, 0.3873], ["Mg", 0.9885, 0.0926, 0.6042], ["Mg", 0.1202, 0.8451, 0.6706], ["O", 0.969, 0.791, 0.8666], ["O", 0.8326, 0.3514, 0.3435], ["O", 0.4243, 0.9599, 0.7417], ["O", 0.5826, 0.1112, 0.5988], ["O", 0.7501, 0.9365, 0.5857], ["Mg", 0.903, 0.6899, 0.5398], ["O", 0.4541, 0.1256, 0.1085], ["Mg", 0.4761, 0.2336, 0.5408], ["Mg", 0.237, 0.058, 0.468], ["Al", 0.1374, 0.984, 0.1656], ["Al", 0.9318, 0.6089, 0.197], ["O", 0.2851, 0.9567, 0.1388], ["O", 0.583, 0.6349, 0.6128], ["Mg", 0.5008, 0.4378, 0.9131], ["O", 0.8052, 0.9763, 0.8296], ["Al", 0.7163, 0.0796, 0.5362], ["O", 0.8061, 0.5823, 0.4617], ["Al", 0.5894, 0.3802, 0.1091], ["Al", 0.2939, 0.5818, 0.8557], ["Mg", 0.3311, 0.8249, 0.7822], ["Al", 0.0224, 0.2145, 0.0549], ["O", 0.1167, 0.136, 0.1481], ["O", 0.1813, 0.8997, 0.5183], ["O", 0.8099, 0.3191, 0.888], ["O", 0.6095, 0.7985, 0.8583], ["O", 0.1633, 0.6938, 0.3688], ["Al", 0.3096, 0.4632, 0.1049], ["O", 0.3197, 0.0785, 0.9255], ["Mg", 0.4999, 0.6507, 0.4661], ["O", 0.7838, 0.8119, 0.0256], ["Mg", 0.4837, 0.6093, 0.2033], ["Al", 0.5496, 0.3907, 0.3677], ["Mg", 0.7937, 0.4192, 0.4893]]}, "structure_after_r2scan": {"lattice_angstrom": [[11.841, 0.109, -0.034], [0.109, 11.099, 0.192], [-0.034, 0.192, 11.998]], "sites_fractional": [["Al", 0.1002, 0.8229, 0.4086], ["Mg", 0.71, 0.235, 0.3035], ["O", 0.8255, 0.166, 0.5653], ["O", 0.8097, 0.5659, 0.8754], ["Mg", 0.6799, 0.4922, 0.5816], ["Al", 0.3328, 0.4211, 0.5002], ["O", 0.567, 0.5701, 0.3582], ["Al", 0.704, 0.8927, 0.9222], ["Mg", 0.5659, 0.6365, 0.77], ["O", 0.4169, 0.6545, 0.8402], ["O", 0.849, 0.7309, 0.6949], ["O", 0.1055, 0.9083, 0.0367], ["Mg", 0.9602, 0.773, 0.0333], ["O", 0.3604, 0.0842, 0.5669], ["Al", 0.5937, 0.1337, 0.0647], ["O", 0.3889, 0.3546, 0.6244], ["Al", 0.8787, 0.2988, 0.621], ["O", 0.9546, 0.2134, 0.7209], ["Al", 0.2516, 0.9392, 0.0026], ["Mg", 0.0411, 0.9449, 0.8668], ["O", 0.4692, 0.4767, 0.0549], ["O", 0.7826, 0.9102, 0.2588], ["Mg", 0.7091, 0.6437, 0.9877], ["O", 0.5936, 0.3504, 0.2436], ["O", 0.0991, 0.2882, 0.3101], ["O", 0.9597, 0.758, 0.1937], ["O", 0.3768, 0.3176, 0.8673], ["Mg", 0.279, 0.071, 0.7628], ["Al", 0.6665, 0.0087, 0.2803], ["Mg", 0.4848, 0.7329, 0.976], ["O", 0.9581, 0.5659, 0.0658], ["Mg", 0.6537, 0.7973, 0.5701], ["O", 0.5764, 0.7216, 0.1099], ["O", 0.3424, 0.5745, 0.473], ["O", 0.71, 0.4907, 0.0712], ["Al", 0.0879, 0.2899, 0.462], ["Al", 0.7566, 0.4326, 0.8147], ["O", 0.3663, 0.8521, 0.9618], ["O", 0.6715, 0.3737, 0.4596], ["Al", 0.3913, 0.0405, 0.2064], ["O", 0.9842, 0.9412, 0.6878], ["O", 0.5973, 0.2812, 0.0129], ["Al", 0.9146, 0.6567, 0.8162], ["Mg", 0.8532, 0.1511, 0.8487], ["Al", 0.9189, 0.8599, 0.2936], ["O", 0.9766, 0.4991, 0.3021], ["O", 0.2098, 0.2229, 0.7298], ["Al", 0.2979, 0.6492, 0.3452], ["O", 0.2353, 0.4778, 0.7509], ["Al", 0.3049, 0.3366, 0.7416], ["O", 0.7938, 0.4118, 0.6745], ["Mg", 0.7181, 0.7852, 0.166], ["O", 0.7795, 0.64, 0.2507], ["O", 0.2455, 0.5445, 0.9851], ["O", 0.2095, 0.6985, 0.7556], ["O", 0.5171, 0.9788, 0.2696], ["Mg", 0.2906, 0.2432, 0.9882], ["O", 0.6399, 0.784, 0.4062], ["Al", 0.471, 0.9977, 0.6298], ["O", 0.9601, 0.316, 0.1058], ["Al", 0.2116, 0.2294, 0.2305], ["O", 0.1247, 0.3127, 0.9532], ["O", 0.9976, 0.1144, 0.9282], ["O", 0.9521, 0.7989, 0.4282], ["Al", 0.8465, 0.8918, 0.7102], ["Al", 0.9725, 0.3457, 0.2471], ["O", 0.1879, 0.402, 0.48], ["Mg", 0.4968, 0.8806, 0.3986], ["Al", 0.1239, 0.5785, 0.7059], ["O", 0.6126, 0.4708, 0.8081], ["O", 0.3351, 0.5753, 0.2207], ["Mg", 0.8494, 0.423, 0.021], ["O", 0.4044, 0.7556, 0.3471], ["O", 0.1001, 0.1428, 0.5052], ["O", 0.9642, 0.3645, 0.5134], ["O", 0.1907, 0.9299, 0.7923], ["O", 0.276, 0.3334, 0.137], ["O", 0.0267, 0.5474, 0.8123], ["O", 0.4338, 0.3455, 0.4182], ["O", 0.4955, 0.8638, 0.5605], ["O", 0.0608, 0.9323, 0.2917], ["O", 0.2977, 0.119, 0.3018], ["Mg", 0.4495, 0.0126, 0.9297], ["Al", 0.7001, 0.6462, 0.372], ["O", 0.6137, 0.0101, 0.9713], ["Mg", 0.0786, 0.2393, 0.8154], ["Mg", 0.0848, 0.4898, 0.9693], ["Mg", 0.0866, 0.543, 0.4369], ["O", 0.0582, 0.6224, 0.5812], ["O", 0.6837, 0.1215, 0.1787], ["O", 0.6799, 0.0869, 0.4016], ["Mg", 0.9812, 0.0896, 0.6012], ["Mg", 0.1279, 0.8458, 0.6657], ["O", 0.9738, 0.782, 0.8755], ["O", 0.8525, 0.3007, 0.3098], ["O", 0.4262, 0.9728, 0.7674], ["O", 0.5781, 0.1074, 0.6077], ["O", 0.7515, 0.9306, 0.599], ["Mg", 0.9047, 0.685, 0.5482], ["O", 0.4458, 0.111, 0.0856], ["Mg", 0.4643, 0.2235, 0.5431], ["Mg", 0.235, 0.0524, 0.4699], ["Al", 0.1321, 0.9763, 0.1698], ["Al", 0.92, 0.6073, 0.2039], ["O", 0.2798, 0.9488, 0.1537], ["O", 0.59, 0.6368, 0.6104], ["Mg", 0.5138, 0.3856, 0.9069], ["O", 0.7957, 0.9712, 0.8276], ["Al", 0.7094, 0.0768, 0.5448], ["O", 0.7896, 0.5851, 0.4782], ["Al", 0.5973, 0.4024, 0.1064], ["Al", 0.2869, 0.5854, 0.8468], ["Mg", 0.3302, 0.8231, 0.8014], ["Al", 0.0413, 0.2115, 0.0331], ["O", 0.1254, 0.1361, 0.1397], ["O", 0.1757, 0.8898, 0.5116], ["O", 0.8169, 0.3151, 0.8956], ["O", 0.6223, 0.7645, 0.8758], ["O", 0.1567, 0.6863, 0.3614], ["Al", 0.328, 0.4817, 0.104], ["O", 0.2838, 0.0782, 0.9357], ["Mg", 0.4785, 0.6676, 0.4902], ["O", 0.7872, 0.8038, 0.0211], ["Mg", 0.4856, 0.6595, 0.2289], ["Al", 0.5578, 0.4105, 0.3694], ["Mg", 0.836, 0.426, 0.4139]]}, "run_times": ["r²SCAN and HSE06 on the channel's crystal in our DFT code (8 atoms): 44 s on 16 vCPUs (Intel Xeon).", "melt, quench and vibrations of the glass with PET-MAD, 6 runs (126 atoms): 1,269 to 2,663 s each on 4 vCPUs (AMD EPYC, Intel Xeon).", "r²SCAN relaxation of the glass in our DFT code, 6 runs (126 atoms): 90 to 244 s each on 16 vCPUs (AMD EPYC, Intel Xeon).", "levels of the glass in our DFT code, once with HSE06 and twice with dielectric-dependent PBE0, 6 runs (126 atoms): 185 to 324 s each on 16 vCPUs (AMD EPYC).", "melt and quench of the insulator on the channel with PET-MAD, 10 runs (257 atoms): 629 to 1,171 s each on 16 vCPUs (AMD EPYC, Intel Xeon).", "r²SCAN relaxation of the stack in our DFT code, 10 runs (257 atoms): 228 to 508 s each on 16 vCPUs (AMD EPYC, Intel Xeon)."]}